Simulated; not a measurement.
{"formula": "Sc2AuAl", "space_group": "P4/mmm", "property": "Mössbauer parameters", "of": {"nucleus": "197Au"}, "method": {"name": "r²SCAN", "program": "dft", "known_error": "Those of linear gold(I) were 11 to 38% too small, and those of square-planar gold(III) up to 1.9 mm/s off, most of all where the measured one is near zero."}, "notes": ["Spin–orbit coupling is left out, which can move the gradients at and beside Au. In our tests it moved some heavy elements' by next to nothing, and Bi's in Bi₂Se₃ by over half.", "The line was fitted to shifts from −1.47 to +2.45 mm/s, so one outside that range may be further off."], "structure": {"cell": {"a": 4.554, "c": 3.726}, "sites": [["Sc", "2e", 0, 0.5, 0.5], ["Au", "1a", 0, 0, 0], ["Al", "1c", 0.5, 0.5, 0]], "relaxed_in": "r²SCAN", "starting_structure": "a calculated one from the Alexandria database"}, "values": {"sites": {"Au": {"isomer_shift_mm_per_s": null, "quadrupole_splitting_mm_per_s": 0.49, "Vzz_1e21_V_per_m2": 4.61, "asymmetry": 0, "Vzz_axis": "along c"}}}, "ground_state": {"method": "r²SCAN", "program": "dft", "energy_above_hull_meV_per_atom": 60, "magnetic_order": "none"}, "notes_on_the_results": {"notes": ["The parameters are for atoms at rest. Velocities are for the γ ray of 77.3 keV. The splitting has the sign of eQVzz, for the ground level's tabulated quadrupole moment Q of +547 mb (Stone, IAEA, INDC(NDS)-0833, 2021).", "At Au the isomer shift comes out as +4.81 mm/s.", "By Löwdin's projections in the DFT code, Au's d orbitals hold 9.55 electrons, and dxy + dx²−y² − (dxz + dyz)/2 − dz² is 0.00, with z along the axis of Vzz. These counts move charge from anions to cations, so they compare only between sites with like neighbours, and to about 0.03 electron. A positive imbalance makes Vzz more positive, but uneven p orbitals, which aren't counted, often outweigh it.", "The isomer shift is against a source in Pt, from the density at the nucleus by a straight line that is fitted to the measured shifts of 12 sites. It misses those by nearly a fifth of their range, so the shift isn't given as a value."]}, "run_times": {"this_property": ["r²SCAN single point with electric field gradients (4 atoms, 12,960 k-points): 1.7 min on 4 vCPUs (Intel Xeon).", "r²SCAN single point with electric field gradients on a coarser k-mesh as a check (4 atoms, 4,860 k-points): 30 s on 4 vCPUs (Intel Xeon).", "r²SCAN single point (4 atoms, 2,816 k-points): 30 s on 4 vCPUs (Intel Xeon).", "Together these used 11 vCPU-minutes."]}}